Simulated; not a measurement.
{"formula": "C12H15ClO3", "space_group": "P-1", "property": "relaxed structure and formation energy", "method": {"name": "r²SCAN+rVV10", "program": "dft", "known_error": "On molecular and organic crystals with hydrogen in our tests, none with a Hubbard U, it put 14 formation energies 0.1 eV per atom below their measured enthalpies, and made volumes 5% too small, on average. Its competing phases and elements may have used any of our builds. Put on one zero, their energies agreed within 0.13 meV per atom in nine of ten, but about one magnetic run in fifty ended in another state."}, "notes": ["The hull is built from a list of measured and predicted phases of these elements, in the same method. Most of those were relaxed by a learned potential and then loosely by DFT, which in a few left the potential's cell as it was.", "The formation energy leaves out zero-point energy, which matters with so much hydrogen.", "The cohesive energy is relative to free atoms, and not to free molecules.", "An organic compound can lie far above the hull and still keep, since its bonds change only over high barriers.", "The groups are judged by their atoms' distances, and leave out bonds to metals.", "A label such as C1 counts that element's sites, in the structure's order.", "The formation energy is relative to graphite, H₂ molecules, O₂ molecules and Cl₂ molecules.", "Our list of phases has no other structure of this formula, so none was compared.", "In a crystal of molecules, the gap in r²SCAN+rVV10 was typically 35 to 45% narrower than by G₀W₀ in our tests."], "values": {"formation_energy_eV_per_atom": -0.286, "energy_above_hull_meV_per_atom": 165, "cohesive_energy_eV_per_atom": 4.72, "band_gap_eV": 3.23, "gap_is_direct": false, "least_direct_gap_eV": 3.28, "density_g_per_cm3": 1.48, "volume_Å3_per_atom": 8.79, "magnetic_order": "none", "covalent_groups_of_non_metals_per_formula_unit": {"C12H15ClO3": 1}, "dimensions_of_bonding": 0, "is_polar": false, "nearest_neighbours_Å": {"H–O": 1.01, "C–H": 1.08, "C–O": 1.25, "C–C": 1.37, "C–Cl": 1.81}, "neighbours": {"C1, C4 and C8": "1 H at 1.08 Å and 2 C at 1.37 to 1.41 Å (C–C–C 119 to 122°)", "C2, C6 and C9": "1 O at 1.25 to 1.34 Å and 2 C at 1.39 to 1.49 Å", "C3": "2 H at 1.09 Å (110° apart), 1 C at 1.51 Å and 1 Cl at 1.81 Å (C–C–Cl 112°)", "C5": "3 H at 1.09 Å and 1 C at 1.49 Å", "C7 and C12": "2 H at 1.09 to 1.10 Å (107° apart) and 2 C at 1.51 to 1.52 Å (C–C–C 113 to 114°)", "C10": "3 C (1 at 1.41, 1 at 1.42 and 1 at 1.45 Å)", "C11": "2 H at 1.10 Å (109° apart), 1 O at 1.44 Å and 1 C at 1.51 Å (O–C–C 106°)", "H1, H2, H3, H4, H5, H6, H7, H8, H9, H10, H11, H13, H14 and H15": "1 C at 1.08 to 1.10 Å", "H12": "1 O at 1.01 Å, facing 1 O at 1.55 Å (O–H···O 152°)", "O1": "2 C at 1.34 and 1.44 Å (120° apart)", "O2": "1 H at 1.01 Å and 1 C at 1.33 Å", "O3": "1 C at 1.25 Å", "Cl": "1 C at 1.81 Å"}, "lowest_mixture_of_other_formulas": [{"formula": "(H3O)Cl·2H2O", "space_group": "Cc", "share_of_atoms": 0.355, "formation_energy_eV_per_atom": -1.036, "structure_is_from": "the Materials Project"}, {"formula": "CH4", "space_group": "I-43m", "share_of_atoms": 0.323, "formation_energy_eV_per_atom": -0.258, "structure_is_from": "the Materials Project"}, {"formula": "C", "share_of_atoms": 0.323}], "energy_above_that_mixture_meV_per_atom": 165}, "structure": {"cell": {"a": 5.164, "b": 9.552, "c": 11.281, "alpha": 99.05, "beta": 96.61, "gamma": 92.43}, "sites": [["C", "2i", 0.0106, 0.386, 0.1471], ["C", "2i", 0.0225, 0.7595, 0.8944], ["C", "2i", 0.0819, 0.1386, 0.6865], ["C", "2i", 0.1512, 0.1463, 0.1508], ["C", "2i", 0.2003, 0.6951, 0.5763], ["C", "2i", 0.2215, 0.4383, 0.2343], ["C", "2i", 0.2171, 0.2311, 0.7998], ["C", "2i", 0.3562, 0.1989, 0.2372], ["C", "2i", 0.3806, 0.5973, 0.6302], ["C", "2i", 0.3992, 0.3451, 0.2808], ["C", "2i", 0.4031, 0.7377, 0.0341], ["C", "2i", 0.4412, 0.1618, 0.863], ["H", "2i", 0.0111, 0.0351, 0.703], ["H", "2i", 0.0781, 0.8089, 0.3555], ["H", "2i", 0.0467, 0.6343, 0.5123], ["H", "2i", 0.1221, 0.5399, 0.8853], ["H", "2i", 0.0677, 0.255, 0.8603], ["H", "2i", 0.1226, 0.0343, 0.1138], ["H", "2i", 0.1113, 0.7621, 0.6464], ["H", "2i", 0.284, 0.3321, 0.7764], ["H", "2i", 0.3106, 0.7666, 0.5311], ["H", "2i", 0.3027, 0.6518, 0.0684], ["H", "2i", 0.3677, 0.069, 0.8981], ["H", "2i", 0.4165, 0.5911, 0.333], ["H", "2i", 0.4259, 0.8757, 0.2024], ["H", "2i", 0.489, 0.126, 0.2722], ["H", "2i", 0.475, 0.3081, 0.0336], ["O", "2i", 0.2148, 0.822, 0.9791], ["O", "2i", 0.2525, 0.5781, 0.2727], ["O", "2i", 0.3427, 0.4663, 0.5984], ["Cl", "2i", 0.3021, 0.1004, 0.5734]], "relaxed_in": "r²SCAN+rVV10", "before_relaxation": {"source": "a measured one from the Crystallography Open Database", "space_group": "P-1", "cell": {"a": 5.275, "b": 9.894, "c": 11.653, "alpha": 99.73, "beta": 98.24, "gamma": 92.25}, "sites": [["C", "2i", 0.0135, 0.3791, 0.1439], ["C", "2i", 0.0206, 0.7611, 0.8955], ["C", "2i", 0.0948, 0.1397, 0.6887], ["C", "2i", 0.1489, 0.1504, 0.1509], ["C", "2i", 0.2101, 0.6907, 0.5771], ["C", "2i", 0.221, 0.4316, 0.2296], ["C", "2i", 0.2281, 0.2271, 0.8011], ["C", "2i", 0.3499, 0.2033, 0.2364], ["C", "2i", 0.387, 0.5977, 0.6324], ["C", "2i", 0.3944, 0.345, 0.2782], ["C", "2i", 0.3983, 0.7437, 0.0346], ["C", "2i", 0.4438, 0.1595, 0.8656], ["H", "2i", 0.0263, 0.0541, 0.7059], ["H", "2i", 0.0479, 0.8128, 0.3443], ["H", "2i", 0.0766, 0.6367, 0.5217], ["H", "2i", 0.1012, 0.5623, 0.8866], ["H", "2i", 0.1024, 0.2505, 0.8531], ["H", "2i", 0.1254, 0.0561, 0.1239], ["H", "2i", 0.1353, 0.7473, 0.6371], ["H", "2i", 0.297, 0.312, 0.783], ["H", "2i", 0.3045, 0.748, 0.537], ["H", "2i", 0.315, 0.67, 0.0636], ["H", "2i", 0.3715, 0.0837, 0.8961], ["H", "2i", 0.3821, 0.5896, 0.3103], ["H", "2i", 0.4454, 0.878, 0.1899], ["H", "2i", 0.4606, 0.1434, 0.2679], ["H", "2i", 0.4945, 0.296, 0.0217], ["O", "2i", 0.2113, 0.8239, 0.9807], ["O", "2i", 0.2483, 0.5689, 0.2641], ["O", "2i", 0.3484, 0.4722, 0.6023], ["Cl", "2i", 0.3087, 0.1029, 0.5828]]}}, "measured": ["Measured at 298 K: a = 5.275 Å, b = 9.894 Å, c = 11.653 Å, α = 99.73°, β = 98.24° and γ = 92.25° (Wang et al., Acta Crystallographica E, 2011; COD 2229152). The relaxed volume is 8.0% smaller. In the measured cell, the relaxed fractional coordinates put every atom but H within 0.13 Å of its measured place, and every H within 0.30 Å. A measured place of H is often rough, above all where it was found with X-rays, which hardly see H and put it too near the atom that it is bonded to."], "notes_on_the_results": {"notes": ["DFT reaches this structure both by itself and after a learned potential has taken the relaxation's first steps. No distortion of lower symmetry was looked for, except any that an order of spins or orbitals brings, so the crystal may be unstable against one.", "Its volume ends 8% smaller than in the measured structure from which it began. The calculation leaves out thermal and zero-point expansion.", "The strongest bonds, judged by their lengths, form separate C₁₂H₁₅O₃Cl groups, and the shortest contact between those is H–H at 2.25 Å. Between atoms other than H it is O–O at 3.03 Å.", "No moments survive from a start with parallel spins.", "The band gap is indirect, from a point near k = (0.36, 0.03, 0.07) to the zone-boundary point k = (0, 0, 0.5). The least direct gap lies at the zone-boundary point k = (0, 0.5, −0.5). Here k is in the reciprocal axes of the conventional cell."]}, "run_times": {"relaxation_and_ground_state": ["The learned potential PET-MAD, first guess at the structure, which DFT may not use (62 atoms): 25 s on 4 vCPUs (Intel Xeon).", "r²SCAN+rVV10 single point, 2 runs (62 atoms, 16 k-points, spin-polarised): 13 s each on 16 vCPUs (AMD EPYC).", "r²SCAN+rVV10 relaxation, 4 runs (62 atoms): from 10 s (16 k-points, 2 steps) to 29 s (16 k-points, 13 steps) on 16 vCPUs (AMD EPYC), summing to 83 s.", "r²SCAN+rVV10 single point with band energies, 2 runs (62 atoms, 16 k-points): 14 s (bands at 45 k-points) and 23 s (bands at 82 k-points) on 16 vCPUs (AMD EPYC).", "Together these used 41 vCPU-minutes."]}}